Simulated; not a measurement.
{"formula": "RbNaAgP", "space_group": "P2_1/m", "property": "relaxed structure and formation energy", "method": {"name": "r²SCAN+rVV10", "program": "dft"}, "notes": ["The hull is built from a list of measured and predicted phases of these elements, in the same method. Most of those were relaxed by a learned potential and then loosely by DFT, which in a few left the potential's cell as it was.", "In our tests the cohesive energies of 22 transition metals missed by 0.4 eV per atom on average, and a compound carries its elements' errors in proportion.", "The formation energy is relative to bcc Rb, bcc Na, fcc Ag and black P (measured enthalpies usually start from red P or else from white P, which lies higher).", "Our list of phases has no other structure of this formula, so none was compared.", "The gap in r²SCAN+rVV10 is typically 20 to 30% too narrow, by our tests."], "values": {"formation_energy_eV_per_atom": -0.38, "energy_above_hull_meV_per_atom": 31, "cohesive_energy_eV_per_atom": 2.55, "band_gap_eV": 1.17, "gap_is_direct": false, "least_direct_gap_eV": 1.46, "density_g_per_cm3": 3.77, "volume_Å3_per_atom": 27.25, "magnetic_order": "none", "dimensions_of_bonding": 3, "is_polar": false, "nearest_neighbours_Å": {"Ag–P": 2.45, "Na–P": 2.88, "Rb–P": 3.36}, "neighbours": {"Rb": "4 P (1 at 3.36, 2 at 3.57 and 1 at 3.59 Å) and 1 Na at 3.37 Å [RbP₄, with angles of 93, 103, 118 and 127°]", "Na": "3 P (1 at 2.88 and 2 at 3.11 Å) [NaP₃, with angles of 114 and 127°]", "Ag": "2 P at 2.45 Å (180° apart) and 2 Ag at 2.79 Å", "P": "2 Ag at 2.45 Å (69° apart), 3 Na (1 at 2.88 and 2 at 3.11 Å) and 4 Rb (1 at 3.36, 2 at 3.57 and 1 at 3.59 Å)"}, "shortest_distances_of_other_pairs_Å": {"Na–Ag": 3.19, "Na–Na": 3.27, "Rb–Ag": 3.65, "Rb–Rb": 3.7}, "lowest_mixture_of_other_formulas": [{"formula": "Rb3Ag3P2", "space_group": "R-3m", "share_of_atoms": 0.667, "formation_energy_eV_per_atom": -0.384, "structure_is_from": "OQMD"}, {"formula": "Na3P", "space_group": "P6_3/mmc", "share_of_atoms": 0.333, "formation_energy_eV_per_atom": -0.464, "structure_is_from": "the Materials Project"}], "energy_above_that_mixture_meV_per_atom": 31}, "structure": {"cell": {"a": 6.208, "b": 5.575, "c": 6.392, "beta": 99.85}, "sites": [["Rb", "2e", 0.1986, 0.25, 0.5405], ["Na", "2e", 0.4673, 0.25, 0.1243], ["Ag", "2a", 0, 0, 0], ["P", "2e", 0.7213, 0.25, 0.7869]], "relaxed_in": "r²SCAN+rVV10", "before_relaxation": {"source": "a calculated one from the Open Quantum Materials Database", "space_group": "P2_1/m", "cell": {"a": 6.285, "b": 5.697, "c": 6.321, "beta": 100.98}, "sites": [["Rb", "2e", 0.198, 0.25, 0.5411], ["Na", "2e", 0.4758, 0.25, 0.1295], ["Ag", "2a", 0, 0, 0], ["P", "2e", 0.7201, 0.25, 0.7833]]}}, "notes_on_the_results": {"notes": ["DFT reaches this structure both by itself and after a learned potential has taken the relaxation's first steps. No distortion of lower symmetry was looked for, except any that an order of spins or orbitals brings, so the crystal may be unstable against one.", "Through its 3 P, Na shares edges with 2 Na, and corners with 2 Na (Na–P–Na 127°). That count leaves out Rb and Ag.", "No moments survive from a start with parallel spins.", "The band gap is indirect, from the zone-boundary point k = (0.5, 0, 0) to Γ. The least direct gap lies at Γ. Here k is in the reciprocal axes of the conventional cell."], "on_the_method": {"known_error": "On compounds with a large volume per atom in our tests, it missed measured formation enthalpies by 0.06 eV per atom and volumes by 1.7% on average. Its competing phases and elements may have used any of our builds. Put on one zero, their energies agreed within 0.13 meV per atom in nine of ten, but about one magnetic run in fifty ended in another state."}}, "run_times": {"relaxation_and_ground_state": ["The learned potential PET-MAD, first guess at the structure, which DFT may not use (8 atoms): 9 s on 4 vCPUs (AMD EPYC).", "r²SCAN+rVV10 single point, 3 runs (8 atoms): from 11 s (40 k-points, spin-polarised) to 15 s (168 k-points) on 4 vCPUs (Intel Xeon), summing to 38 s.", "r²SCAN+rVV10 relaxation, 3 runs (8 atoms): from 11 s (40 k-points, 2 steps) to 19 s (40 k-points, 7 steps) on 4 vCPUs (Intel Xeon), summing to 41 s.", "r²SCAN+rVV10 single point with band energies (8 atoms, 40 k-points, bands at 112 k-points): 5 s on 16 vCPUs (Intel Xeon).", "r²SCAN+rVV10 single point with band energies (8 atoms, 40 k-points, bands at 25 k-points): 11 s on 4 vCPUs (Intel Xeon).", "Together these used 7.9 vCPU-minutes."]}}